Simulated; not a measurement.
{"formula": "SrPdGaAl", "space_group": "R3m", "property": "plasma frequency and Fermi velocity", "method": {"name": "r²SCAN", "program": "The DFT code and BoltzTraP2 26.3.1", "known_error": "In our tests on 28 metals, its plasma frequencies missed the measured ones by 13% in the median and were mostly too high, most of all in the magnets Fe and FeSn, at 1.7 and 2.6 times the measured."}, "notes": ["BoltzTraP2 interpolated the bands from 638 irreducible k-points. The sums over the Fermi surface are at 300 K, without spin–orbit coupling. The plasma frequency is Drude's, unscreened. All electrons are taken to have one mean free path λ, which isn't calculated. Correlations that make electrons heavier are left out.", "These are the figures of the magnetic order that is given, and can change much with that order.", "The remaining notes are on the crystal's structure and ground state.", "r²SCAN can give a metal moments that are too large, or that the real one lacks, and can choose the wrong order."], "values": {"plasma_frequency_eV": 4.92, "rms_fermi_velocity_1e5_m_per_s": 6.5, "resistivity_times_mean_free_path_1e-16_ohm_m2": 15.1, "lowest_plasma_frequency_eV": 2.68, "highest_plasma_frequency_eV": 5.73, "resistivity_times_mean_free_path_along_best_axis_1e-16_ohm_m2": 11.8, "resistivity_times_mean_free_path_along_worst_axis_1e-16_ohm_m2": 34.3, "spin_polarisation_of_current_percent": 9}, "structure": {"cell": {"a": 4.318, "c": 17.107}, "sites": [["Sr", "3a", 0, 0, 0], ["Pd", "3a", 0, 0, 0.496], ["Ga", "3a", 0, 0, 0.2015], ["Al", "3a", 0, 0, 0.8025]], "relaxed_in": "r²SCAN", "starting_structure": "a calculated one from the Alexandria database"}, "ground_state": {"method": "r²SCAN", "program": "dft", "energy_above_hull_meV_per_atom": 100, "magnetic_order": "ferromagnetic"}, "notes_on_the_results": {"notes": ["The plasma frequency is 5.73 eV in the ab plane and 2.68 along c, with a root mean square of 4.92.", "The resistivity times λ is 11.8 × 10⁻¹⁶ Ω m² in the ab plane and 34.3 along c, with a harmonic mean of 15.1.", "The mean plasma frequency is 3.64 eV for the majority spin and 3.32 eV for the minority spin, which add in squares. In these sums the two spins have 0.36 and 0.14 states per eV and atom, with root-mean-square velocities of 5.67 and 8.25 × 10⁵ m/s. With one relaxation time, the current's spin polarisation is 9%, in favour of the majority spin."]}, "run_times": {"this_property": ["r²SCAN single point with band energies, 5 runs (4 atoms, 2,560 k-points, spin-polarised): from 24 s (bands at 98 k-points) to 54 s (bands at 320 k-points) on 16 vCPUs (Intel Xeon), summing to 3.2 min.", "BoltzTraP2, band interpolation and Boltzmann transport, 3 runs (4 atoms, 7 bands): from 13 s (264 irreducible k-points) to 14 s (638 irreducible k-points) on 4 vCPUs (AMD EPYC), summing to 41 s.", "Together these used 54 vCPU-minutes."]}}